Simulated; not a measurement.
{"title": "Al dissolved in hexagonal MoC", "series": ["Al in conducting carbides, between the sites", "Al in conducting carbides, on a metal's site", "Al in conducting carbides, on a non-metal's site", "Guests in hexagonal MoC, between the sites", "Guests in hexagonal MoC, on the C site", "Guests in hexagonal MoC, on the Mo site"], "method": "Plane-wave PAW DFT in our DFT code, in a neutral periodic cell of the ideal crystal, of fixed size, at 0 K, with no zero-point energy or spin–orbit coupling. The learned potential PET-OMat-S 1.0 proposed starting structures, and gives none of the values. r²SCAN relaxed them with quicker settings: a 2×2×2 k-mesh, a smearing of 0.2 eV, coarser grids, larger cores for a host's late metals, and plane waves that fade out around 390 eV. r²SCAN's energies are single points at those structures, on a 6×6×6 mesh (interpolated from a coarser one) with that cutoff at 450 eV and a search for lower electronic and magnetic states, and are extrapolated from a smearing of 0.1 eV to none. PBEsol, RPBE and optB86b-vdW gave single points on the coarse mesh, with spin only where r²SCAN has moments and with those structures stretched to each one's own lattice, and take r²SCAN's correction for the mesh.", "definitions": "A solution energy is that of putting one guest atom in the crystal, and is positive where that costs energy. The guest comes from face-centred cubic Al. A removed host atom goes to a reservoir at either of two limits. Each is where the host meets that pure element (body-centred cubic Mo; diamond) or, if that comes first, where the other element's vacancies cost nothing. Each method has its own limits, which are named as in r²SCAN. These are outer bounds, which ignore antisites, the host's other compounds and any that the guest would form. A relaxation volume is by how much the defect would swell the crystal at a fixed shape (which the bulk modulus also assumes), from the cell's pressure. The strain energy is roughly what that swelling would take off the solution energy, and hasn't been taken off. A route's highest saddle includes the making of any vacancy, and so is its activation energy in equilibrium, along its easiest direction. Routes and sites that aren't listed aren't compared, and may be lower.", "known_errors": "These solution energies haven't been checked against measurements. Interstitials' barriers in compounds haven't been checked against measurements. In compounds, activation energies were on average 51% off the measured ones, and 9 of 10 were too high. That misses our mark for the values. In tests, a final mesh 1.6 times as dense moved 9 solution energies by 0.03 eV on average (0.9% of their size, and 0.06 eV at most). Cells of twice the size moved 15 solution energies by 0.05 eV on average (1.4% of their size, and 0.19 eV at most). VASP in our DFT code's place moved 9 solution energies by 0.01 eV on average (0.3% of their size, and 0.03 eV at most).", "doubts": ["Some of these results are doubtful; see the notes after them."], "host": {"name": "hexagonal MoC", "structure": "WC type", "space_group": "P-6m2 (187)", "r²SCAN lattice constants, Å": [2.912, 2.912, 2.817], "r²SCAN bulk modulus, GPa": 365, "supercell": "128 sites, at least 11.27 Å from their images", "formation energy, eV per atom": {"r²SCAN": -0.21, "PBEsol": -0.23, "RPBE": -0.18, "optB86b-vdW": -0.23}, "r²SCAN mean Bader charges, e": {"Mo": 1.34, "C": -1.34}, "r²SCAN chemical potentials, in eV from the pure elements'": {"Mo-rich": {"Mo": 0.0, "C": -0.43}, "C-rich": {"Mo": -0.43, "C": 0.0}}}, "sites": {"on the Mo site": {"solution energy, eV": {"against pure Mo": {"r²SCAN": 2.87, "PBEsol": 2.9, "RPBE": 2.73, "optB86b-vdW": 2.81}, "Mo-rich": {"r²SCAN": 2.87, "PBEsol": 2.9, "RPBE": 2.73, "optB86b-vdW": 2.81}, "C-rich": {"r²SCAN": 2.45, "PBEsol": 2.45, "RPBE": 2.36, "optB86b-vdW": 2.36}}, "agreement": "r²SCAN, PBEsol, RPBE and optB86b-vdW put its value against pure Mo from 2.73 to 2.90 eV, a spread of 6% of r²SCAN's value.", "in r²SCAN": {"guest's nearest atoms' distances, Å": {"C": [2.25, 2.25, 2.25, 2.25, 2.25, 2.25], "Mo": [2.78, 2.78, 2.91, 2.91, 2.91, 2.91, 2.92, 2.92]}, "guest's Bader charge, e": 2.34, "guest's Bader volume, Å³": 4.2, "guest's moment, μB": 0.0, "relaxation volume, Å³": -0.4, "those distances in the perfect crystal, Å": {"C": [2.19, 2.19, 2.19, 2.19, 2.19, 2.19], "Mo": [2.82, 2.82]}, "guest's distance from the site, Å": 0.01, "largest move of a host atom, Å": 0.06, "strain energy of the fixed cell, eV": 0.0, "atoms around the guest (x y z from it, Å)": "C 1.49 -0.86 1.44; C 1.49 -0.86 -1.44; C -1.49 -0.86 1.44; C -1.49 -0.86 -1.44; C 0.00 1.73 1.44; C 0.00 1.73 -1.44; Mo 0.00 0.01 2.78; Mo 0.00 0.01 -2.78; Mo 1.46 -2.52 0.00; Mo -1.46 -2.52 0.00; Mo 2.91 0.01 0.00; Mo -2.91 0.01 0.00; Mo 1.46 2.53 0.00; Mo -1.46 2.53 0.00"}}, "on the C site": {"solution energy, eV": {"against pure C": {"r²SCAN": 5.5, "PBEsol": 5.44, "RPBE": 5.19, "optB86b-vdW": 5.28}, "Mo-rich": {"r²SCAN": 5.08, "PBEsol": 4.99, "RPBE": 4.82, "optB86b-vdW": 4.83}, "C-rich": {"r²SCAN": 5.5, "PBEsol": 5.44, "RPBE": 5.19, "optB86b-vdW": 5.28}}, "agreement": "r²SCAN, PBEsol, RPBE and optB86b-vdW put its value against pure C from 5.19 to 5.50 eV, a spread of 6% of r²SCAN's value.", "in r²SCAN": {"guest's nearest atoms' distances, Å": {"Mo": [2.34, 2.34, 2.34, 2.34, 2.34, 2.34], "C": [2.8, 2.8, 2.92, 2.92, 2.92, 2.92, 2.93, 2.93]}, "guest's Bader charge, e": 1.83, "guest's Bader volume, Å³": 5.0, "guest's moment, μB": 0.0, "relaxation volume, Å³": 11.2, "those distances in the perfect crystal, Å": {"Mo": [2.19, 2.19, 2.19, 2.19, 2.19, 2.19], "C": [2.82, 2.82]}, "guest's distance from the site, Å": 0.0, "largest move of a host atom, Å": 0.15, "strain energy of the fixed cell, eV": 0.11, "atoms around the guest (x y z from it, Å)": "Mo 1.57 0.90 -1.48; Mo -1.57 0.90 -1.48; Mo 1.57 0.90 1.48; Mo -1.57 0.90 1.48; Mo 0.00 -1.82 -1.48; Mo 0.00 -1.82 1.48; C 0.00 0.00 -2.80; C 0.00 0.00 2.80; C -1.48 2.52 0.00; C 1.48 2.52 0.00; C 2.92 0.02 0.00; C -2.92 0.02 0.00; C -1.45 -2.54 0.00; C 1.45 -2.54 0.00"}}, "added, as an interstitial": {"solution energy, eV": {"r²SCAN": 5.51, "PBEsol": 5.73, "RPBE": 5.58, "optB86b-vdW": 5.54}, "agreement": "r²SCAN, PBEsol, RPBE and optB86b-vdW put it from 5.51 to 5.73 eV, a spread of 4% of r²SCAN's value.", "in r²SCAN": {"form": "The guest lies off the sites, 1.68 Å from the nearest.", "guest's nearest atoms' distances, Å": {"C": [1.84, 1.84, 1.84], "Mo": [2.32, 2.32, 2.33, 2.33, 2.33, 2.33]}, "guest's Bader charge, e": 2.11, "guest's Bader volume, Å³": 3.5, "guest's moment, μB": 0.0, "relaxation volume, Å³": 14.4, "atoms around the guest (x y z from it, Å)": "C 1.59 0.92 0.00; C -1.59 0.92 0.00; C 0.00 -1.84 0.00; Mo 1.55 -0.89 -1.49; Mo 1.55 -0.89 1.49; Mo -1.55 -0.89 -1.49; Mo -1.55 -0.89 1.49; Mo 0.00 1.79 -1.48; Mo 0.00 1.79 1.48; C 0.00 -1.70 -2.83; C 0.00 -1.70 2.83; C 1.48 0.85 2.83; C 1.48 0.85 -2.83; C -1.48 0.85 -2.83; C -1.48 0.85 2.83; C 2.94 -1.70 0.00; C -2.94 -1.70 0.00; C 0.00 3.40 0.00", "strain energy of the fixed cell, eV": 0.18}}}, "compared": {"Mo-rich": {"lowest of these sites": {"r²SCAN": "Mo site", "PBEsol": "Mo site", "RPBE": "Mo site", "optB86b-vdW": "Mo site"}, "each route's highest saddle over the guest on its lowest site, eV": {"as an interstitial": {"r²SCAN": 4.76, "PBEsol": 4.46, "RPBE": 4.59, "optB86b-vdW": 4.56}, "by Mo vacancies": {"r²SCAN": 8.04, "PBEsol": 8.64, "RPBE": 7.69, "optB86b-vdW": 8.34}, "by C vacancies": {"r²SCAN": 5.95, "PBEsol": 5.66, "RPBE": 5.4, "optB86b-vdW": 5.62}}, "lowest of these routes": {"r²SCAN": "as an interstitial", "PBEsol": "as an interstitial", "RPBE": "as an interstitial", "optB86b-vdW": "as an interstitial"}}, "C-rich": {"lowest of these sites": {"r²SCAN": "Mo site", "PBEsol": "Mo site", "RPBE": "Mo site", "optB86b-vdW": "Mo site"}, "each route's highest saddle over the guest on its lowest site, eV": {"as an interstitial": {"r²SCAN": 5.19, "PBEsol": 4.91, "RPBE": 4.96, "optB86b-vdW": 5.01}, "by Mo vacancies": {"r²SCAN": 7.62, "PBEsol": 8.19, "RPBE": 7.32, "optB86b-vdW": 7.89}, "by C vacancies": {"r²SCAN": 7.23, "PBEsol": 7.01, "RPBE": 6.51, "optB86b-vdW": 6.97}}, "lowest of these routes": {"r²SCAN": "as an interstitial", "PBEsol": "as an interstitial", "RPBE": "as an interstitial", "optB86b-vdW": "as an interstitial"}}}, "notes_on_the_results": {"doubts": ["The route by C vacancies has doubts, which its own record lists."]}, "run_times": ["r²SCAN relaxation of the perfect supercell, in our DFT code (128 atoms): 54 s on 16 vCPUs (AMD EPYC).", "r²SCAN single points at the full cutoff, on the fine mesh with a search for lower electronic states, and on the coarse mesh, in our DFT code, 6 runs (128 to 129 atoms): 450 to 869 s each on 16 vCPUs (AMD EPYC, Intel Xeon).", "single points in PBEsol, RPBE, optB86b-vdW, in our DFT code, 4 runs (128 to 129 atoms): 96 to 333 s each on 8 vCPUs (AMD EPYC).", "relaxations of a reference crystal or molecule in each functional, in our DFT code, 8 runs (1 to 8 atoms): 5 to 15 s each on 8 vCPUs (AMD EPYC).", "a search for single sites' forms with the learned potential PET-OMat-S 1.0, which only proposes structures, 2 runs (128 atoms): 94 to 111 s each on 4 vCPUs (AMD EPYC).", "r²SCAN relaxations of one site, in our DFT code, 2 runs (128 atoms): 106 to 112 s each on 8 vCPUs (AMD EPYC).", "a search for forms and paths with the learned potential PET-OMat-S 1.0, which only proposes structures (129 atoms): 1,747 s on 8 vCPUs (AMD EPYC).", "a stretch of the search for the lowest path, which is many r²SCAN relaxations and elastic bands, in our DFT code, 2 runs (129 atoms): 764 to 3,041 s each on 16 vCPUs (AMD EPYC, Intel Xeon).", "single points in HSE06, in our DFT code (129 atoms): 40 s on one H200."]}